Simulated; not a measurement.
{"formula": "Cu3NbSeS3", "space_group": "R3m", "property": "surface energy and band edges", "of": {"face": "(1 0 -1 1)", "terminations": ["2 S, with Cu2Nb at 1.32 Å beneath it as cut", "Cu, with Se at 1.34 Å beneath it as cut"]}, "method": {"name": "r²SCAN on a slab", "program": "dft"}, "notes": ["The cut breaks 6.5 Cu–S (2.35 Å) bonds per nm², besides 3.3 Cu–Nb (2.75 Å) contacts, for the two new faces together.", "The slab's two sides differ, so its energy and stress are their means, and any pair of numbers is in the order of the terminations.", "The slab is bare and stoichiometric. A learned potential (PET-OMat) chose its cut.", "The remaining notes are on the crystal's structure and ground state.", "r²SCAN puts Cu's and Ag's filled d levels too high, so such a compound's gap is typically 0.6 to 1.1 eV too narrow, and can close."], "caution": "Some of these results are doubtful; see the notes after them.", "values": {"mean_surface_energy_J_per_m2": null, "ionisation_energy_eV": null, "electron_affinity_eV": null}, "structure": {"cell": {"a": 7.885, "c": 9.412}, "sites": [["Cu", "9b", 0.1637, 0.8363, 0], ["Nb", "3a", 0, 0, 0.1705], ["Se", "3a", 0, 0, 0.4296], ["S", "9b", 0.1743, 0.8257, 0.7528]], "relaxed_in": "r²SCAN", "starting_structure": "a calculated one from the Open Quantum Materials Database", "slab": {"atoms": 32, "thickness_A": 22.1, "surface_cell": {"a": 5.53, "b": 5.53, "gamma": 91.0}}}, "ground_state": {"method": "r²SCAN", "program": "dft", "energy_above_hull_meV_per_atom": 0, "magnetic_order": "none"}, "notes_on_the_results": {"notes": ["As cut, the slab has an electric field inside, from a polar cut or from charge that passes between its sides, and it wasn't relaxed. Another termination of this face needn't have one. Such a field tilts a slab's levels, and makes its energy depend on its thickness. So its figures are unreliable, and none is given as a value."], "on_the_method": {"known_error": "None applies, since it gives no value."}}, "run_times": {"this_property": ["The learned potential PET-OMat, first guess at the structure, which DFT may not use (8 atoms): 11 s on 4 vCPUs (AMD EPYC).", "The learned potential PET-OMat, screening and relaxations of candidate slabs, 4 runs (at most 128 atoms): from 76 s (1 face) to 5.0 min (12 faces) on 16 vCPUs (AMD EPYC), summing to 9.1 min.", "r²SCAN single point, 11 runs: from 16 s (32 atoms, 16 k-points, cell with vacuum) to 91 s (48 atoms, 49 k-points, cell with vacuum) on 16 vCPUs (AMD EPYC), summing to 7.5 min.", "r²SCAN single point, 13 runs: from 9 s (8 atoms, 72 k-points) to 81 s (8 atoms, 1,029 k-points) on 4 vCPUs (AMD EPYC), summing to 7.5 min.", "r²SCAN relaxation in a fixed cell, 6 runs (9 k-points, cell with vacuum): from 19 s (24 atoms, 5 steps) to 63 s (64 atoms, 5 steps) on 16 vCPUs (AMD EPYC), summing to 3.5 min.", "r²SCAN single point with band energies, 3 runs (cell with vacuum): from 61 s (40 atoms, 12 k-points, bands at 29 k-points) to 92 s (64 atoms, 9 k-points, bands at 16 k-points) on 16 vCPUs (AMD EPYC), summing to 3.8 min.", "r²SCAN single point with band energies (8 atoms, 54 k-points, bands at 1 k-point): 8 s on 4 vCPUs (AMD EPYC).", "HSE06 single point with band energies (8 atoms, 54 k-points, bands at 4 k-points): 24 s on 16 vCPUs (AMD EPYC).", "HSE06 single point, 3 runs (cell with vacuum): from 44 s (24 atoms, 6 k-points) to 81 s (48 atoms, 4 k-points) on 16 vCPUs (AMD EPYC), summing to 2.8 min.", "Together these used 7.7 vCPU-hours.", "These runs were for 6 cuts of its faces together."]}}